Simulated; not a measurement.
{"material": "amorphous Ta₅₉Nb₂₃Al₁₈", "nominal_atomic_percent": {"Al": 18.0, "Nb": 23.0, "Ta": 59.0}, "how_its_cells_were_made": "The learned potential PET-MAD-S 1.6 cooled 6 melts of about 100 atoms (starting temperature 3000 to 3400 K) at 33 to 110 K/ps, with its pressure corrected to DFT's, to 45% of their starting temperature, and then to 300 K in a few ps. VASP, in r²SCAN at one k-point, without spin, then relaxed each glass's atoms and volume at 0 K. So fast a quench leaves more disorder than a real glass has, and the composition may really crystallise or unmix.", "cell": "Number 5 of 6. One cell's values scatter about the glass's.", "atoms_in_the_cell": {"Al": 18, "Nb": 23, "Ta": 59}, "structure": {"method": "A learned potential's quench, relaxed in r²SCAN by VASP.", "cubic_cell_side_angstrom": 12.154, "positions_angstrom": {"Al": [[9.07, 7.5, 6.85], [0.94, 8.07, 5.19], [5.39, 6.68, 10.58], [0.15, 11.4, 7.7], [10.46, 8.34, 4.8], [6.0, 11.62, 11.32], [8.33, 0.13, 4.24], [8.95, 8.06, 2.61], [7.19, 9.21, 7.69], [4.36, 5.99, 3.75], [6.44, 4.48, 4.56], [5.68, 11.24, 3.82], [11.83, 1.83, 0.84], [7.81, 2.07, 8.24], [0.51, 1.86, 7.89], [4.06, 10.55, 1.64], [12.1, 7.97, 10.25], [9.53, 3.41, 0.26]], "Nb": [[7.1, 12.03, 6.62], [9.64, 10.5, 6.88], [7.95, 11.5, 9.29], [10.14, 5.99, 11.2], [9.6, 5.73, 1.64], [6.73, 9.1, 10.39], [2.5, 7.95, 2.73], [11.31, 5.88, 6.02], [7.93, 4.83, 7.0], [5.23, 8.61, 3.44], [4.85, 3.88, 2.05], [2.25, 2.58, 0.29], [7.74, 9.34, 4.74], [2.42, 5.41, 1.69], [1.58, 12.08, 1.7], [10.71, 0.88, 5.84], [3.59, 7.73, 5.71], [8.98, 5.76, 4.4], [3.71, 3.23, 4.55], [6.11, 1.75, 4.02], [6.52, 0.53, 1.66], [0.4, 7.12, 0.78], [4.83, 7.03, 1.03]], "Ta": [[2.05, 5.46, 5.28], [5.84, 3.94, 9.34], [7.7, 3.42, 2.34], [11.63, 3.2, 10.22], [11.56, 8.74, 7.54], [2.62, 2.71, 9.82], [10.03, 1.03, 11.11], [6.9, 9.71, 1.52], [8.55, 2.77, 5.23], [4.89, 10.76, 8.8], [1.54, 7.25, 7.98], [11.28, 11.35, 0.74], [7.51, 6.49, 9.05], [1.68, 0.75, 5.32], [8.64, 10.85, 11.92], [12.04, 4.45, 0.85], [10.39, 8.7, 0.26], [12.04, 5.96, 3.38], [12.12, 9.16, 2.65], [11.98, 10.63, 5.04], [4.29, 0.36, 5.95], [3.94, 4.71, 11.56], [9.29, 8.55, 9.56], [5.86, 2.66, 6.58], [6.99, 4.72, 11.99], [7.81, 7.43, 0.01], [8.87, 3.96, 9.8], [3.75, 1.0, 2.75], [9.71, 10.54, 2.87], [6.5, 7.12, 5.69], [3.29, 12.07, 11.3], [1.37, 2.92, 2.9], [4.8, 5.25, 6.59], [2.37, 10.01, 6.83], [0.65, 0.4, 10.57], [3.4, 5.47, 8.87], [10.18, 0.83, 8.51], [10.7, 6.02, 8.66], [11.66, 0.73, 3.37], [6.89, 6.32, 2.58], [2.69, 7.37, 10.99], [1.38, 9.74, 0.02], [0.9, 4.51, 7.84], [9.23, 1.03, 1.76], [5.15, 9.81, 6.03], [2.67, 0.28, 8.33], [7.51, 1.84, 11.23], [2.72, 10.46, 4.12], [10.98, 10.55, 10.03], [0.27, 3.24, 5.35], [5.01, 2.2, 11.92], [1.93, 9.91, 9.49], [4.43, 8.12, 8.42], [4.3, 9.35, 11.37], [10.39, 3.42, 7.35], [1.12, 5.31, 10.62], [10.52, 3.38, 3.08], [3.06, 2.89, 7.11], [5.27, 1.2, 9.1]]}}, "density": {"method": "The volume that VASP's r²SCAN gave after the learned potential's quench.", "known_error": "Against 31 measured amorphous metals it was 3% high on average, and its root-mean-square error in a change was 9%.", "g_per_cm3": 12.3}, "resistivity": {"method": "Calculated by the Kubo–Greenwood formula, in r²SCAN without spin, by our plane-wave PAW DFT code, at 500 eV on a shifted 3×3×3 mesh. The formula's delta function is broadened to a half-width of 0.1 eV at 1/e of its height. The conductivity is averaged over the axes. The structure is VASP's relaxed one, with no thermal motion, so the temperature enters only by the Fermi function. Spin–orbit coupling, localisation beyond the cell, and a real sample's impurities, voids and surfaces are left out.", "known_error": "It narrowly missed our bar on 93 measured amorphous metals with under 40% of Mn, Fe and Co. It was about 10% low on average, and the root-mean-square error of the logarithm was 26% (32% among films), against 53% for one constant. By a split made afterwards, the 71 that are based on transition metals give 21% against 28%, with 83% of clearly different pairs in the right order, where our bar is 85%. All ten that measure over 300 µΩ cm came out at 0.4 to 0.7 of that. Only one of the 93 held nitrogen, and none was a boride or phosphide of an early transition metal.", "cautions": ["Some of these results are doubtful; see the notes after them."], "at_300_k_microohm_cm": 143.0, "at_other_broadenings_microohm_cm": {"0.05 eV": 148.0, "0.2 eV": 139.0, "0.4 eV": 136.0}, "notes_on_the_results": {"cautions": ["In this cell, Bragg reflections are stronger than in most of our glasses, and such partial order can lower the resistivity.", "Among the checked alloys that were calculated at 100 to 200 µΩ cm, one constant did as well as this method (22%), so a small difference from another such alloy may not be real."]}}, "density_of_states": {"method": "Our sums over the same levels, in r²SCAN without spin, by our plane-wave PAW DFT code, each broadened by exp(−x²/s²) with s = 0.15 eV, and counting both spins.", "known_error": "It wasn't checked against measurements. A measured Sommerfeld coefficient is larger than the bare one, by the electrons' coupling to vibrations and spins.", "at_the_fermi_level_per_ev_and_atom": 0.78}, "run_times": ["r²SCAN ground state and Kubo–Greenwood sums in our DFT code (100 atoms): 281 s on 16 vCPUs (AMD EPYC)."]}